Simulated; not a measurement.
{"formula": "K3PuO4(OH)2·2H2O", "space_group": "P2_1/c", "property": "relaxed structure and formation energy", "method": {"name": "r²SCAN+U (U = 1 eV on Pu)", "program": "dft", "known_error": "On 18 oxides and halides of Np and Pu in our tests, each left out of the fit of its elements' energies, it missed measured formation enthalpies by 0.04 eV per atom on average, but, partly against estimated enthalpies, it put some halides 0.05 to 0.27 too low."}, "notes": ["A learned potential took the relaxation's first steps, and DFT finished it. No distortion of lower symmetry was looked for, except any that an order of spins or orbitals brings, so the crystal may be unstable against one.", "The values with spin–orbit coupling rest on a further run, with no atom moved and the spins started along c. All the others leave it out.", "The hull is built from a list of measured and predicted phases of these elements, in the same method. Most of those were relaxed by a learned potential and then loosely by DFT, which in a few left the potential's cell as it was.", "The energies of the metals with a U, and of O₂, F₂ and Cl₂, each have a shift that is fitted to measured formation enthalpies.", "The density takes Pu's mass number as 244.", "The formation energy leaves out zero-point energy, which matters with so much hydrogen.", "A label such as K1 counts that element's sites, in the structure's order.", "The formation energy is relative to bcc K, Pu's fitted energy, O₂'s fitted energy and H₂ molecules.", "The relaxed crystal is itself among the listed phases, one from the Materials Project.", "The moments on plutonium are the spins alone, without the orbital moment, which opposes the spin and is usually as large or larger. The real moments on plutonium, and their order, may be quite different, or they may vanish.", "Plutonium has no stable isotope, so this crystal is radioactive.", "The formation energy isn't corrected for spin–orbit coupling.", "In our tests on NpO₂ and PuO₂, the gap in r²SCAN+U was 0.9 to 1.4 eV too narrow (against the measured gaps in McCleskey et al., J. Appl. Phys. 113, 013515, 2013).", "With spin–orbit coupling a gap in r²SCAN+U is usually too narrow, so it needn't be nearer the real one than the gap without.", "r²SCAN+U can choose the wrong magnetic order, or give one to a crystal that really has none."], "caution": "Some of these results are doubtful; see the notes after them.", "values": {"formation_energy_eV_per_atom": -1.691, "energy_above_hull_meV_per_atom": 18, "band_gap_eV": 2.17, "gap_is_direct": false, "least_direct_gap_eV": 2.27, "density_g_per_cm3": 3.79, "volume_Å3_per_atom": 12.05, "magnetic_order": "ferromagnetic", "kind_of_order_is_decided_in_this_method": false, "net_moment_μB_per_formula_unit": 1.0, "band_gap_with_spin_orbit_eV": 1.85, "dimensions_of_bonding": 3, "is_polar": false, "nearest_neighbours_Å": {"O–H": 0.97, "Pu–O": 1.84, "K–O": 2.69}, "neighbours": {"K1": "8 O at 2.69 to 3.02 Å", "K2": "9 O at 2.78 to 3.21 Å [1 more O at 3.53 Å]", "Pu": "6 O (2 at 1.84, 2 at 1.97 and 2 at 2.26 Å) [PuO₆ octahedron, uneven bonds]", "O1": "1 Pu at 1.84 Å and 3 K (1 at 2.69, 1 at 2.79 and 1 at 2.81 Å)", "O2": "1 H at 0.97 Å, 1 Pu at 2.26 Å and 3 K (1 at 2.70 and 2 at 2.78 Å)", "O3": "1 H at 1.67 Å (bonded to another atom), 1 Pu at 1.97 Å and 2 K at 3.02 and 3.21 Å", "O4": "2 H at 0.98 and 0.99 Å (107° apart) and 5 K at 2.86 to 3.21 Å", "H1 and H3": "1 O at 0.97 to 0.98 Å, facing 1 O at 1.82 to 1.98 Å (O–H···O 163 to 171°)", "H2": "1 O at 0.99 Å, facing 1 O at 1.67 Å (O–H···O 177°)"}, "shortest_distances_of_other_pairs_Å": {"K–K": 3.37, "K–Pu": 3.86}, "lowest_mixture_of_other_formulas": [{"formula": "KOH·H2O", "space_group": "P2_1/c", "share_of_atoms": 0.5, "formation_energy_eV_per_atom": -1.351, "structure_is_from": "the Materials Project"}, {"formula": "K2Pu2O7", "space_group": "P-1", "share_of_atoms": 0.306, "formation_energy_eV_per_atom": -2.598, "structure_is_by_analogy": true}, {"formula": "KOH·2H2O", "space_group": "Fdd2", "share_of_atoms": 0.15, "formation_energy_eV_per_atom": -1.271, "structure_is_from": "the Materials Project"}, {"formula": "KO3", "space_group": "I4/mcm", "share_of_atoms": 0.044, "formation_energy_eV_per_atom": -0.781, "structure_is_from": "the Materials Project"}], "energy_above_that_mixture_meV_per_atom": 4}, "structure": {"cell": {"a": 7.477, "b": 8.281, "c": 7.863, "beta": 117.04}, "sites": [["K", "2a", 0, 0, 0], ["K", "4e", 0.416, 0.1919, 0.9549], ["Pu", "2c", 0, 0, 0.5], ["O", "4e", 0.134, 0.1941, 0.5703], ["O", "4e", 0.1979, 0.5885, 0.3001], ["O", "4e", 0.2002, 0.5768, 0.9212], ["O", "4e", 0.4374, 0.5026, 0.7636], ["H", "4e", 0.1715, 0.6999, 0.3214], ["H", "4e", 0.353, 0.5287, 0.8271], ["H", "4e", 0.4288, 0.5245, 0.1344]], "relaxed_in": "r²SCAN+U (U = 1 eV on Pu)", "before_relaxation": {"source": "a calculated one from the Materials Project", "space_group": "P2_1/c", "cell": {"a": 7.621, "b": 8.454, "c": 7.9, "beta": 116.58}, "sites": [["K", "2a", 0, 0, 0], ["K", "4e", 0.4138, 0.1907, 0.9572], ["Pu", "2c", 0, 0, 0.5], ["O", "4e", 0.1289, 0.195, 0.5764], ["O", "4e", 0.1914, 0.5914, 0.297], ["O", "4e", 0.2026, 0.5685, 0.9211], ["O", "4e", 0.446, 0.5025, 0.7661], ["H", "4e", 0.1659, 0.702, 0.3187], ["H", "4e", 0.3585, 0.5271, 0.8269], ["H", "4e", 0.4222, 0.5234, 0.1293]]}}, "notes_on_the_results": {"notes": ["The lowest orders that were compared lie within 1 meV per magnetic atom of each other, so in this method the crystal would order only below about 10 K, if at all, unless other pairs of spins couple more strongly.", "The crystal lies 18 meV per atom above another structure of this formula, one from the Materials Project in space group P2_1/c too but with its atoms arranged differently. That structure has a formation energy of −1.709 eV per atom and 12.1 Å³ per atom, and is listed with 36 atoms in its primitive cell. On its own mesh of k-points, that structure's gap is 2.5 eV in r²SCAN+U (a full calculation may find another magnetic order, and a gap that differs by about 1 eV).", "The magnetic order is undecided, since the lowest states are too close to rank with confidence.", "The gap depends on the order: in r²SCAN+U and on the same k-points, another state, with opposed spins and no net moment, has a gap that is 0.08 eV wider.", "Occupations of the f shells' natural orbitals, out of 1 for each spin, with U = 1 eV on Pu: Pu, majority 0.99, 0.62, 0.54, 0.33, 0.25, 0.24, 0.17 and minority 0.54, 0.39, 0.24, 0.22, 0.21, 0.16, 0.00. These 5f orbitals are found without spin–orbit coupling, which would mix them, so the real states are combinations of them.", "The electrons with a U may settle in several states, and this is the lowest that a search found in this cell.", "The band gap runs from the top of the valence bands at the zone-boundary point k = (0.5, 0, 0) in the minority spin to the bottom of the conduction bands at the zone-boundary point k = (0.5, 0, 0) in the other. The least direct gap within one spin lies at the zone-boundary point k = (0.5, 0, 0). Here k is in the reciprocal axes of the conventional cell."]}, "run_times": {"relaxation_and_ground_state": ["The learned potential PET-OMat, first guess at the structure, which DFT may not use (36 atoms): 10 s on 4 vCPUs (AMD EPYC).", "r²SCAN+U single point, 16 runs (spin-polarised): from 15 s (36 atoms, 3×3×3 k-mesh, light settings) to 1.8 min (36 atoms, 90 k-points) on 16 vCPUs (AMD EPYC), summing to 10 min.", "r²SCAN+U single point (36 atoms, 3×3×3 k-mesh, light settings): 20 s on 4 vCPUs (AMD EPYC).", "r²SCAN+U search for the lowest filling of the orbitals, 2 runs (36 atoms, 6 k-points, spin-polarised, light settings): 24 to 29 s each on 4 vCPUs (AMD EPYC).", "r²SCAN+U relaxation (36 atoms, 3×3×3 k-mesh, spin-polarised, 8 steps): 2.2 min on 16 vCPUs (AMD EPYC).", "r²SCAN+U single point with band energies, 4 runs (36 atoms, spin-polarised): from 34 s (16 k-points, bands at 12 k-points) to 80 s (90 k-points, bands at 71 k-points) on 16 vCPUs (AMD EPYC), summing to 4.2 min.", "r²SCAN+U+SOC single point with band energies, 2 runs (36 atoms, 16 k-points): 2.3 min (bands at 12 k-points) and 16 min (with a search for the band edges over many further k-points) on 16 vCPUs (AMD EPYC).", "Together these used 9.4 vCPU-hours."]}}